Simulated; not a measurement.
{"formula": "AgZn2In", "space_group": "Cm", "property": "relaxed structure and formation energy", "method": {"name": "r²SCAN", "program": "dft", "known_error": "On alloys and other crystals with few anions or none in our tests, it missed measured formation enthalpies by 0.05 eV per atom and volumes by 1.5% on average. Its competing phases and elements may have used any of our builds. Put on one zero, their energies agreed within 0.13 meV per atom in nine of ten, but about one magnetic run in fifty ended in another state."}, "notes": ["The hull is built from a list of measured and predicted phases of these elements, in the same method. Most of those were relaxed by a learned potential and then loosely by DFT, which in a few left the potential's cell as it was.", "In our tests the cohesive energies of 22 transition metals missed by 0.4 eV per atom on average, and a compound carries its elements' errors in proportion.", "The states at the Fermi level are averaged over about 0.1 eV.", "A label such as Zn1 counts that element's sites, in the structure's order.", "The formation energy is relative to fcc Ag, hcp Zn and tetragonal In.", "Our list of phases has no other structure of this formula, so none was compared."], "structure": {"cell": {"a": 8.886, "b": 3.649, "c": 4.582, "beta": 103.43}, "sites": [["Ag", "2a", 0, 0, 0], ["Zn", "2a", 0.2572, 0, 0.7802], ["Zn", "2a", 0.5127, 0, 0.5597], ["In", "2a", 0.7546, 0, 0.2846]], "relaxed_in": "r²SCAN", "before_relaxation": {"source": "a calculated one from the Alexandria database", "space_group": "Cm", "cell": {"a": 9.06, "b": 3.478, "c": 4.858, "beta": 101.23}, "sites": [["Ag", "2a", 0, 0, 0], ["Zn", "2a", 0.2555, 0, 0.7737], ["Zn", "2a", 0.5106, 0, 0.5533], ["In", "2a", 0.7538, 0, 0.2801]]}}, "values": {"formation_energy_eV_per_atom": 0.059, "energy_above_hull_meV_per_atom": 106, "cohesive_energy_eV_per_atom": 1.99, "band_gap_eV": 0.0, "states_at_fermi_level_per_eV_per_atom": 0.27, "unenhanced_sommerfeld_coefficient_mJ_per_K2_per_mol_of_atoms": 0.64, "density_g_per_cm3": 8.12, "volume_Å3_per_atom": 18.06, "magnetic_order": "none", "dimensions_of_bonding": 3, "is_polar": true, "nearest_neighbours_Å": {"Zn–Zn": 2.69, "Ag–Zn": 2.7, "Zn–In": 2.73}, "neighbours": {"Ag": "7 Zn at 2.70 to 3.13 Å and 3 In (1 at 2.79 and 2 at 2.96 Å)", "Zn1": "3 Zn (1 at 2.69 and 2 at 2.84 Å), 3 Ag (1 at 2.70 and 2 at 2.83 Å) and 4 In (2 at 2.91 and 2 at 2.95 Å)", "Zn2": "3 Zn (1 at 2.69 and 2 at 2.84 Å), 3 In (1 at 2.73 and 2 at 2.97 Å) and 4 Ag (2 at 2.74 and 2 at 3.13 Å)", "In": "7 Zn at 2.73 to 2.97 Å and 3 Ag (1 at 2.79 and 2 at 2.96 Å)"}, "shortest_distances_of_other_pairs_Å": {"Ag–Ag": 3.65, "In–In": 3.65}, "lowest_mixture_of_other_formulas": [{"formula": "AgZn5", "space_group": "P-62m", "share_of_atoms": 0.5, "formation_energy_eV_per_atom": -0.032, "structure_is_from": "OQMD"}, {"formula": "AgIn2", "space_group": "Fm-3m", "share_of_atoms": 0.375, "formation_energy_eV_per_atom": -0.066, "structure_is_by_analogy": true}, {"formula": "AgZn2", "space_group": "Fd-3m", "share_of_atoms": 0.125, "formation_energy_eV_per_atom": -0.048, "structure_is_by_analogy": true}], "energy_above_that_mixture_meV_per_atom": 106}, "notes_on_the_results": {"notes": ["DFT reaches this structure both by itself and after a learned potential has taken the relaxation's first steps. No distortion of lower symmetry was looked for, except any that an order of spins or orbitals brings, so the crystal may be unstable against one.", "The AgIn₂ in the mixture lies 19 meV per atom below a measured form, which is in space group I4/mcm (COD 1509415).", "No lower state came from starting with parallel spins."]}, "run_times": {"relaxation_and_ground_state": ["The learned potential PET-MAD, first guess at the structure, which DFT may not use (4 atoms): 12 s on 4 vCPUs (Intel Xeon).", "r²SCAN single point, 8 runs (4 atoms): from 8 s (120 k-points, spin-polarised) to 33 s (480 k-points, spin-polarised, light settings) on 4 vCPUs (Intel Xeon), summing to 2.7 min.", "r²SCAN relaxation, 5 runs (4 atoms): from 13 s (540 k-points, 7 steps) to 53 s (2,880 k-points, 10 steps) on 16 vCPUs (AMD EPYC), summing to 2.4 min.", "r²SCAN relaxation (4 atoms, 192 k-points, 7 steps): 16 s on 4 vCPUs (Intel Xeon).", "r²SCAN single point with band energies (4 atoms, 672 k-points, bands at 768 k-points): 10 s on 16 vCPUs (AMD EPYC).", "Together these used 53 vCPU-minutes."]}}